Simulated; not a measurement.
{"subject": "Segregation of S in place of Al to the Σ9 (221)[1-10] symmetric tilt boundary of NiAl (CsCl type)", "series": ["Guests in place of Al at the Σ9 (221)[1-10] symmetric tilt boundary of NiAl (CsCl type), in which the guest changes", "S in place of Al at the grain boundaries of NiAl (CsCl type), in which the boundary changes"], "method": "Plane-wave PAW r²SCAN, at a cutoff of 480 eV, with no spin–orbit coupling, zero-point energy or entropy. The periodic cell has 168 sites and one guest for every 0.74 nm² of the boundary, 8.6 Å from its images. Its size is fixed, and its second boundary, whose atoms are held, is 13.9 Å away. The learned potential PET-MAD proposed forms at the boundary from 54 starts. r²SCAN relaxed 7 of those forms, mostly the likeliest to be lowest. The perfect crystal, in a cell of 128 sites, was searched likewise. Throughout, the perfect crystal included, the guest replaces one Al atom. It may prefer another sort of site, which isn't compared here. A guest beside a vacancy wasn't tried, and a large one may lie lower there. Relaxations ran to 0.015 eV/Å, looser than the program's default, on 5 k-points with a Gaussian smearing of 0.25 eV. Each energy is a single point on 30 k-points, at a smearing of 0.15 eV, with a search for lower electronic states, extrapolated to no smearing. In those the program solves a few k-points and interpolates to the rest, which isn't its default, and the search's trials take a coarser mesh. The other cells' meshes are about as dense. The other methods are such single points on r²SCAN's lowest structures, scaled to their own volume of NiAl: PBEsol (360 eV, lengths × 0.9993) and RPBE (360 eV, lengths × 1.0186). Neighbours are an element's atoms up to 1.25 times as far as its nearest. A Bader charge is left out where the program warned that the basins are ill-defined. A segregation energy is a form's energy less that of the guest's lowest form in the perfect crystal, so a negative one means that the boundary binds it. Whether the guest would dissolve or precipitate isn't tested.", "known_errors": "In our tests on 6 cases in conducting compounds, twice the area moved the lowest segregation energy by 0.03 eV on average (3% of the mean size, and at most 0.05 eV), and the change in the work of separation by 0.02 eV on average (2% of the mean size, and at most 0.03 eV). Harder searches on other potentials found a form over 0.05 eV lower, in the bulk or at the boundary, in 1 of 20 random cases, and on the faces in 1 of 20. The wider cells were of NiAl, RuAl and TiN, the searches were in those, ZrN and TaN, and neither had a silicide or an antisite.", "lab_check": "Too few measurements could be compared to pass or fail our segregation energies in conducting compounds. Against the only one, a loosely measured free energy in NiAl, r²SCAN bound the guest too strongly, by 438% of the measured size.", "clean_boundary": {"method": "r²SCAN", "crystal": "CsCl type", "sigma": 9, "disorientation_deg": 38.94, "energy_J_m2": 1.198, "excess_volume_A": 0.5, "roomiest_hole_radius_A": 2.11, "roomiest_hole_radius_in_the_bulk_A": 1.6, "repeat_in_coincidence_cells": 1, "found_by": "A search of 5,180 trials on interatomic potentials, ranked by the learned PET-MAD, varied the grains' slide, the boundary's number of atoms and its repeat, at the crystal's composition. r²SCAN relaxed the lowest candidates, and this is the lowest of those that ended soundly, or the simplest that ties with it. Another form lies within 3% of its energy."}, "in_the_perfect_crystal": [{"form": "in place of Al", "r²SCAN": {"site_without_the_guest": {"neighbours": "8 Ni at a mean 2.48 Å and 6 Al at a mean 2.86 Å", "Voronoi_volume_A3": 11.7}, "guest_to_neighbours_A": {"Ni": [2.27, 2.29, 2.41, 2.43, 2.45, 2.47, 2.69, 2.74], "Al": [2.77, 2.79, 2.9, 2.95, 3.06, 3.07]}, "guest_Voronoi_volume_A3": 11.6, "largest_move_of_the_host_A": 0.08, "guest_Bader_charge_e": -0.79}}], "at_the_boundary": [{"form": "in place of Al, 0.2 Å from the plane", "such_places_per_nm2": 4.06, "r²SCAN": {"site_without_the_guest": {"neighbours": "6 Ni at a mean 2.44 Å and 6 Al at a mean 2.83 Å", "Voronoi_volume_A3": 12.9}, "guest_to_neighbours_A": {"Ni": [2.24, 2.24, 2.26, 2.28, 2.71, 2.71], "Al": [2.43, 2.88, 2.96, 2.96, 2.97, 2.97]}, "guest_Voronoi_volume_A3": 12.4, "largest_move_of_the_host_A": 0.19, "guest_Bader_charge_e": -1.06, "segregation_energy_eV": -1.67}}, {"form": "in place of Al, 0.5 Å from the plane (the roomiest site)", "such_places_per_nm2": 4.06, "r²SCAN": {"site_without_the_guest": {"neighbours": "6 Ni at a mean 2.53 Å and 7 Al at a mean 2.96 Å", "Voronoi_volume_A3": 14.5}, "guest_off_that_site_A": 0.68, "guest_to_neighbours_A": {"Ni": [2.28, 2.3, 2.32, 2.34, 2.54], "Al": [2.59, 2.68, 2.75, 2.95, 3.21]}, "guest_Voronoi_volume_A3": 13.7, "largest_move_of_the_host_A": 0.24, "guest_Bader_charge_e": -1.05, "segregation_energy_eV": -1.48}}, {"form": "in place of Al, 2.3 Å from the plane", "such_places_per_nm2": 4.06, "r²SCAN": {"site_without_the_guest": {"neighbours": "7 Ni at a mean 2.50 Å and 6 Al at a mean 2.87 Å", "Voronoi_volume_A3": 12.8}, "guest_to_neighbours_A": {"Ni": [2.21, 2.24, 2.3, 2.31, 2.58, 2.61, 2.73], "Al": [2.6, 2.76, 2.78, 3.08]}, "guest_Voronoi_volume_A3": 12.3, "largest_move_of_the_host_A": 0.16, "guest_Bader_charge_e": -0.93, "segregation_energy_eV": -1.33}}, {"form": "in place of Al, 2.2 Å from the plane", "such_places_per_nm2": 4.06, "r²SCAN": {"site_without_the_guest": {"neighbours": "7 Ni at a mean 2.50 Å and 6 Al at a mean 2.87 Å", "Voronoi_volume_A3": 12.9}, "guest_to_neighbours_A": {"Ni": [2.2, 2.2, 2.26, 2.26, 2.45, 2.48], "Al": [2.74, 2.75, 2.91, 3.01, 3.25, 3.26]}, "guest_Voronoi_volume_A3": 12.0, "largest_move_of_the_host_A": 0.19, "guest_Bader_charge_e": -0.84, "segregation_energy_eV": -1.24}}, {"form": "in place of Al, 0.3 Å from the plane", "such_places_per_nm2": 4.06, "r²SCAN": {"site_without_the_guest": {"neighbours": "6 Ni at a mean 2.53 Å and 7 Al at a mean 2.92 Å", "Voronoi_volume_A3": 14.2}, "guest_off_that_site_A": 0.33, "guest_to_neighbours_A": {"Ni": [2.23, 2.32, 2.41, 2.42, 2.48], "Al": [2.68, 2.69, 3.17, 3.18, 3.18, 3.24, 3.25]}, "guest_Voronoi_volume_A3": 14.2, "largest_move_of_the_host_A": 0.16, "guest_Bader_charge_e": -0.85, "segregation_energy_eV": -1.18}}, {"form": "in place of Al, 2.5 Å from the plane", "such_places_per_nm2": 4.06, "r²SCAN": {"site_without_the_guest": {"neighbours": "9 Ni at a mean 2.59 Å and 7 Al at a mean 3.17 Å", "Voronoi_volume_A3": 13.5}, "guest_off_that_site_A": 0.6, "guest_to_neighbours_A": {"Ni": [2.25, 2.34, 2.34, 2.34, 2.35], "Al": [2.62, 2.89]}, "guest_Voronoi_volume_A3": 13.4, "largest_move_of_the_host_A": 0.16, "guest_Bader_charge_e": -0.79, "segregation_energy_eV": -0.93}}, {"form": "in place of Al, 3.0 Å from the plane (the tightest site)", "such_places_per_nm2": 4.06, "r²SCAN": {"site_without_the_guest": {"neighbours": "9 Ni at a mean 2.57 Å and 5 Al at a mean 2.89 Å", "Voronoi_volume_A3": 12.6}, "guest_off_that_site_A": 0.5, "guest_to_neighbours_A": {"Ni": [2.32, 2.34, 2.39, 2.45, 2.5, 2.57, 2.6], "Al": [2.41, 2.99]}, "guest_Voronoi_volume_A3": 12.8, "largest_move_of_the_host_A": 0.16, "segregation_energy_eV": -0.57}}], "lowest_form": {"segregation_energy_eV": {"r²SCAN": -1.67, "PBEsol": -1.45, "RPBE": -1.36}, "agreement": "The methods agree on the sign. In r²SCAN, PBEsol and RPBE the boundary binds the guest. They span 0.31 eV, or 19% of the largest."}, "cohesion": {"method": "The cell is parted at a weak cut, though not the weakest, by 13 Å of vacuum, with a dipole correction, and relaxed. The change in the work of separation is the guest's energy on the faces less that in its lowest form at the boundary (Rice and Wang's measure), so a positive one strengthens it and a negative one embrittles it. This is ideal brittle parting, with no plasticity, and it matters only as far as the guest gathers there. r²SCAN relaxed 4 of the potential's forms on the faces.", "lab_check": "Too few measurements could be compared to pass or fail our changes to cohesion in conducting compounds. r²SCAN had the right sign for 0 of 2 guests that mechanical tests find to strengthen NiAl's boundaries, or for 2 of 2 with the guest left where the cut finds it. No other compound was checked.", "with_the_guest_in_its_lowest_form_on_or_just_under_either_face": {"form": "0.6 Å beyond the outermost plane of a face that ends in Ni, with one Al site left empty 1.8 Å away", "r²SCAN": {"site_without_the_guest": {"neighbours": "6 Ni at a mean 2.38 Å and 5 Al at a mean 2.90 Å", "Voronoi_volume_A3": 14.6}, "guest_off_that_site_A": 1.83, "guest_to_neighbours_A": {"Ni": [2.16, 2.16], "Al": [2.53, 2.53]}, "largest_move_of_the_host_A": 1.8, "guest_Bader_charge_e": -1.07, "change_in_work_function_eV": 0.09, "segregation_energy_eV": -3.86}, "change_in_work_of_separation_eV_per_guest": {"r²SCAN": -2.19, "PBEsol": -1.9, "RPBE": -1.94}, "at_this_coverage": {"r²SCAN": {"J_m2": -0.48, "percent_of_the_clean_work": -11.7}}, "agreement": "The methods agree on the sign. In r²SCAN, PBEsol and RPBE it lowers the work of this parting, which may not be the easiest. They span 0.29 eV, or 13% of the largest."}, "with_the_guest_left_where_that_cut_finds_it": "the same form"}, "structure": {"about": "The lowest form at the boundary, relaxed in r²SCAN, in Å, from the guest outwards. The boundary is normal to z.", "cell": [[6.075, 6.075, 0.0], [-6.075, 6.075, 0.0], [0.0, 0.0, 27.729]], "atoms": "S 0.00 0.00 0.00; Ni 1.93 0.19 -1.13; Ni -1.93 0.18 -1.13; Ni 0.00 -1.85 1.31; Ni 0.00 1.82 -1.38; Al 0.00 0.68 2.33; Ni -2.16 -0.35 1.60; Ni 2.16 -0.35 1.61; Al 0.00 -0.43 -2.84; Al -2.19 1.92 0.49; Al 2.19 1.92 0.49; Al 2.05 -2.14 -0.14; Al -2.05 -2.14 -0.14; Ni -2.04 -1.86 -2.61; Ni 2.04 -1.85 -2.61; Al 0.00 -3.18 -2.07; Al 0.00 3.92 -0.11; Ni 0.00 -1.37 3.74; Ni -2.02 2.01 2.87; Ni 2.02 2.01 2.87; Al 4.06 -0.20 -0.07; Al -4.06 -0.20 -0.07; Al 2.01 2.91 -2.06; Al -2.01 2.91 -2.06; Ni -2.02 0.84 -3.50; Ni 2.02 0.84 -3.50; Al 0.00 -4.14 0.45; Al -2.03 -2.56 2.91; Al 2.04 -2.56 2.91; Al 0.00 2.21 -3.91; Al 0.00 3.50 2.92; Al -2.03 -0.01 4.16; Al 2.03 -0.01 4.16; Ni 4.03 1.81 -1.40; Ni -4.03 1.81 -1.40; Ni -1.99 4.08 1.42; Ni 1.99 4.08 1.43; Al -4.09 0.70 2.44; Al 4.09 0.70 2.44; Ni 0.00 1.42 4.65; Ni 0.00 -3.98 2.86; Ni 0.00 4.20 -2.59; Al -4.05 -0.39 -2.81; Al 4.05 -0.39 -2.81; Ni 0.00 -2.44 -4.41; Ni 0.00 0.23 -5.34; Al -2.03 -1.12 -4.92; Al 2.03 -1.12 -4.92; Ni -4.06 -1.39 3.79; Ni 4.06 -1.39 3.78; Al 2.03 -3.85 -3.93; Al -2.03 -3.85 -3.92; Ni 0.00 5.77 1.51; Ni 0.00 -5.85 -1.24; Ni 2.02 3.64 -4.39; Ni -2.02 3.64 -4.39; Al 0.00 -0.63 6.09; Al 0.00 -3.31 5.17; Al -2.02 2.74 5.17; Al 2.02 2.74 5.17; Ni -2.03 -1.98 5.58; Ni 2.03 -1.98 5.58; Ni 0.00 -5.19 -3.54; Ni -4.06 1.47 4.68; Ni 4.06 1.47 4.68; Al -2.02 1.59 -5.84; Al 2.02 1.59 -5.84; Ni -4.05 0.24 -5.33; Ni 4.05 0.24 -5.34; Ni -2.02 0.70 6.55; Ni 2.03 0.70 6.55; Ni 0.00 4.09 5.57; Ni 0.00 2.93 -6.29; Al 0.00 4.96 -4.90; Al 0.00 -1.79 -6.79; Ni -2.03 -3.15 -6.31; Ni 2.03 -3.15 -6.31; Al 0.00 2.06 7.04; Al -4.05 -0.62 6.10; Al 4.06 -0.62 6.09; Al 0.00 -6.06 4.16; Al 0.00 -4.48 -5.87; Ni -2.02 -0.43 -7.29; Ni 2.03 -0.43 -7.29; Al 0.00 0.91 -7.75; Ni 0.00 -2.66 7.54; Al -4.05 -1.79 -6.79; Al 4.05 -1.79 -6.79; Al -2.03 -1.33 7.98; Al 2.03 -1.33 7.98; Al -2.03 -4.01 7.06; Al 2.03 -4.01 7.06; Ni 0.00 -5.35 6.55; Ni 0.00 0.02 8.50; Ni -2.02 3.41 7.54; Ni 2.02 3.41 7.54; Al -4.05 0.90 -7.75; Al 4.05 0.90 -7.75; Ni -2.02 2.27 -8.26; Ni 2.03 2.27 -8.26; Ni 0.00 -3.80 -8.26; Ni 0.00 5.64 -7.29; Al -2.02 -2.45 -8.67; Al 2.03 -2.45 -8.67; Ni 0.00 -1.16 -9.17; Al -2.02 1.38 8.93; Al 2.02 1.38 8.93; Al 0.00 4.75 7.98; Al 0.00 3.62 -8.66; Ni -4.05 0.03 8.51; Ni 4.05 0.03 8.51; Ni 0.00 2.69 9.45; Al -2.02 0.30 -9.70; Al 2.03 0.30 -9.70; Ni -4.05 -1.16 -9.17; Al 0.00 -4.70 8.93; Ni 4.05 -1.16 -9.17; Al 0.00 -1.97 9.93; Ni 0.00 1.70 -10.04; Ni -2.02 -3.39 9.45; Ni 2.03 -3.39 9.45; Ni -2.02 -0.61 10.30; Ni 2.03 -0.61 10.30; Al -4.05 -1.97 9.93; Al 4.05 -1.97 9.93; Ni -4.05 1.70 -10.05; Ni 4.05 1.70 -10.05; Al 0.00 0.64 11.03; Al 0.00 -5.78 -9.69; Ni -2.02 -1.76 -10.97; Ni 2.03 -1.76 -10.97; Al 0.00 -3.23 -10.96; Al 0.00 -0.38 -11.42; Al -2.02 2.85 -10.96; Al 2.03 2.85 -10.96; Ni -2.02 2.10 11.24; Ni 2.03 2.10 11.24; Ni 0.00 5.47 10.30; Al -4.05 0.64 11.04; Al 4.05 0.64 11.04; Ni 0.00 4.32 -10.96; Ni 0.00 -3.98 11.25; Al -4.05 -0.38 -11.42; Al 4.05 -0.38 -11.42; Al -2.02 -2.66 11.79; Al 2.03 -2.66 11.79; Al 0.00 3.42 11.79; Ni -2.02 0.57 -12.36; Ni 2.03 0.57 -12.36; Ni 0.00 -1.59 12.46; Ni 0.00 2.23 -12.43; Ni -2.02 0.02 12.63; Ni 2.03 0.02 12.63; Ni -2.02 -3.84 -12.43; Ni 2.03 -3.84 -12.43; Ni -4.05 -1.58 12.46; Ni 4.05 -1.59 12.46; Ni 0.00 -5.51 -12.36; Al -2.02 -1.66 -13.40; Al 2.03 -1.66 -13.40; Al 0.00 0.45 13.78; Ni 0.00 -6.06 12.63; Al -2.02 2.39 13.74; Al 2.03 2.39 13.74; Al 0.00 4.42 -13.40; Al 0.00 -3.68 13.74; Al -4.05 0.45 13.78; Al 4.05 0.45 13.78"}, "run_times": ["relaxations with the learned potential PET-MAD, which propose the guest's sites, 3 runs (128 to 168 atoms): 101 to 384 s each on 16 vCPUs (AMD EPYC).", "r²SCAN relaxation, 11 runs (128 to 168 atoms): 86 to 459 s each on 8 vCPUs (AMD EPYC, Intel Xeon).", "r²SCAN single point, with a search for lower electronic states, in the DFT code, 10 runs (128 to 168 atoms): 30 to 64 s each on one H200.", "PBEsol stresses of the perfect crystal, for its lattice, in the DFT code (2 atoms): 5 s on 16 vCPUs (AMD EPYC).", "PBEsol single point, with a search for lower electronic states, in the DFT code (128 atoms): 18 s on one H100.", "PBEsol single point, with a search for lower electronic states, in the DFT code (128 atoms): 56 s on 16 vCPUs (AMD EPYC).", "RPBE stresses of the perfect crystal, for its lattice, in the DFT code (2 atoms): 7 s on 16 vCPUs (AMD EPYC).", "RPBE single point, with a search for lower electronic states, in the DFT code, 2 runs (128 to 168 atoms): 20 to 28 s each on one H100.", "RPBE single point, with a search for lower electronic states, in the DFT code (128 atoms): 88 s on 16 vCPUs (AMD EPYC).", "r²SCAN single point, with a search for lower electronic states, in the DFT code (168 atoms): 582 s on 16 vCPUs (AMD EPYC).", "PBEsol single point, with a search for lower electronic states, in the DFT code, 4 runs (168 atoms): 19 to 27 s each on one H200.", "RPBE single point, with a search for lower electronic states, in the DFT code, 3 runs (168 atoms): 21 to 27 s each on one H200.", "r²SCAN relaxation, 3 runs (168 atoms): 17 to 26 s each on one H200.", "r²SCAN relaxation, 4 runs (168 atoms): 271 to 510 s each on 16 vCPUs (AMD EPYC).", "r²SCAN single point, with a search for lower electronic states, in the DFT code (168 atoms): 75 s on one H100."]}